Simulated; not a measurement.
{"formula": "Cd4Te3Se", "space_group": "R3m", "property": "lattice thermal conductivity", "of": {"temperature_K": 600}, "method": {"name": "the phonons' Boltzmann equation with three-phonon, four-phonon and isotope scattering, and wave-like tunnelling between branches, on forces from r²SCAN+rVV10", "program": "The DFT code, phono3py 4.13 and FourPhonon 1.3, with our own scripts for the force constants", "known_error": "In our tests near 300 K, some in PBEsol, crystals that were too anharmonic for this method or had imaginary modes came out at 0.3 to 4 times the measured value."}, "notes": ["Te and Se are ordered here on sites with like surroundings, over which a real sample may mix them at random. The conductivity is the ordered model's. Scattering by disorder is left out, so the disordered alloy's may be several times lower, above all where it mixes unlike masses.", "An element's sites are numbered in the order in which the structure lists them.", "Wavevectors q are in the reciprocal axes of the conventional cell.", "The values leave out spin–orbit coupling.", "The remaining notes are on the crystal's structure and ground state.", "Without spin–orbit coupling, a narrow gap in r²SCAN+rVV10 of a compound of Sb, Te, Hg or Tl can be too wide as well as too narrow.", "With spin–orbit coupling a gap in r²SCAN+rVV10 is usually too narrow, so it needn't be nearer the real one than the gap without."], "caution": "Some of these results are doubtful; see the notes after them.", "values": {"conductivity_W_per_m_K": null}, "structure": {"cell": {"a": 4.536, "c": 44.43}, "sites": [["Cd", "3a", 0, 0, 0], ["Cd", "3a", 0, 0, 0.2473], ["Cd", "3a", 0, 0, 0.4948], ["Cd", "3a", 0, 0, 0.7424], ["Te", "3a", 0, 0, 0.184], ["Te", "3a", 0, 0, 0.4315], ["Te", "3a", 0, 0, 0.9364], ["Se", "3a", 0, 0, 0.6829]], "relaxed_in": "r²SCAN+rVV10", "starting_structure": "a calculated one from the Alexandria database"}, "ground_state": {"method": "r²SCAN+rVV10", "program": "dft", "energy_above_hull_meV_per_atom": 14, "magnetic_order": "none"}, "notes_on_the_results": {"notes": ["The conductivity isn't settled, since in displacements as large as thermal motion's at 600 K the cubic forces are 35.1% of the harmonic ones, and we trust force constants of the lattice at rest only up to 30%. The fitted force constants give no imaginary phonon.", "Its phonons' widths are on average 8.1% of their frequencies, where we trust this perturbation theory only up to 8%. Without four-phonon scattering, whose calculated rates are unsure once they are so high, the mean width would be 4.6%. The solution itself came to 1.34 W/(m K), as a mean over directions. That and the figures below may be far off, and count as no values. In our tests, crystals that were too anharmonic mostly came out at 0.4 to 0.9 times their measured conductivities, but CuI at 4 times. The force constants were fitted to the forces in 170 randomly displaced supercells, with Born charges found by perturbation theory with r²SCAN.", "By direction, the solution came to 1.33 W/(m K) in the plane of a and b, and 1.36 along c.", "The heat capacity is 1.25 MJ/(m³ K). In displacements as large as classical thermal motion's, the cubic forces are 35% of the harmonic ones. The strongest bonds set that figure, which says little of a loosely held atom. Over all the modes, most of which carry little heat, the phonons' widths are on average 8.1% of their frequencies, and would be 4.6% without four-phonon scattering. Four-phonon collisions make 44% of the scattering of those that carry the heat.", "Half of the heat is carried by phonons below 24 cm⁻¹, and nine tenths below 69, in a spectrum that reaches 192. Half is carried by free paths of over 30 nm, in modes that hold 0.98% of the heat capacity. Half is carried by phonons that are faster than 1.6 km/s, and half by those that live longer than 16 ps. These medians follow whichever modes still carry the heat, so more scattering can raise them.", "By frequency, in steps of 10 cm⁻¹ from zero, the shares of the heat are 13, 23, 26, 13, 8, 5, 2, 2, 3 and 3%, with 2% above 100. By branch, counted from the lowest at each wavevector, the first 6 carry 23, 25, 10, 5, 5 and 2%, and the other 18 together 29%.", "These are the 8 modes with the largest shares of the heat on this mesh of 1,521 wavevectors, each with its number of equivalent wavevectors, its frequency, speed and lifetime, and their joint share: branch 2 at q = (1/13, 0, 0), ×6, 10 cm⁻¹, 1.6 km/s, 100 ps, 2.9%; branch 1 at q = (1/13, 0, 0), ×6, 9 cm⁻¹, 1.6 km/s, 94 ps, 2.7%; branch 3 at q = (0, 0, 1/3), ×2, 9 cm⁻¹, 3.5 km/s, 180 ps, 2.6%; branch 3 at q = (1/13, 0, 0), ×6, 23 cm⁻¹, 3.5 km/s, 18 ps, 2.5%; branch 1 at q = (0, 1/13, 1/3), ×6, 11 cm⁻¹, 1.6 km/s, 83 ps, 2.1%; branch 2 at q = (0, 1/13, 1/3), ×6, 12 cm⁻¹, 1.6 km/s, 79 ps, 2.1%; branch 5 at q = (1/13, 0, 1/3), ×6, 25 cm⁻¹, 3.3 km/s, 17 ps, 1.8%; branch 2 at q = (1/13, 0, 1/3), ×6, 9 cm⁻¹, 1.4 km/s, 96 ps, 1.8%. The modes nearest Γ also stand for the longer waves that the mesh misses, so their shares, and those of the lowest frequencies, depend on the mesh. The four-phonon rates are sampled at random, so the lifetime and share of a mode that is scattered mostly that way can be far off.", "It would be 121% higher without four-phonon scattering, the same with one isotope of each element, and the same by relaxation times, which treat every collision as resisting the flow. The rise without four-phonon scattering is more than those collisions' share suggests, partly since it rests on modes with little other scattering, which are sampled coarsely. Tunnelling between modes gives 11% of it, or 0.15 W/(m K), which is left out of the shares of the heat above. Our own correction for the longest sound waves, which phono3py's mesh samples poorly, gives 6% of the conductivity. In grains of 100 nm, whose walls scatter every phonon, it is 0.98 W/(m K), or 73% as much. Of the heat in those grains, tunnelling aside, half is carried below 30 cm⁻¹ and nine tenths below 84, and the lowest three branches carry 48%. With the bulk crystal's tunnelling, the conductivity within such a grain is 1.01 W/(m K) along a, 1.01 along b and 0.91 along c. Tunnelling isn't calculated again for the mean values without four-phonon scattering, with one isotope of each element and in grains, but is held at 0.15 W/(m K).", "By the fitted force constants, the lowest optical mode at Γ is 23 cm⁻¹, moving the atoms mostly perpendicular to c, with 52% of its kinetic energy on Cd (22% on Cd4 and 18% on Cd2) and 45% on Te (22% on Te2 and 17% on Te3); and the lowest mode of the waves that double the cell, at q = (0, 0, 3/2), is 14 cm⁻¹, moving the atoms mostly perpendicular to c, with 51% of its kinetic energy on Cd (26% on Cd4 and 15% on Cd1) and 39% on Te (28% on Te2 and 11% on Te1). Under 40 cm⁻¹ the fit can be off by tens of cm⁻¹, and can hide a weak instability.", "At 600 K its phonons are strongly damped. Heat then also shifts their frequencies, which is left out, and can change the value by a third or more.", "A separate calculation of its harmonic spectrum, by frozen waves, found no imaginary mode at its own wavevectors.", "The remaining notes are on the crystal's structure and ground state.", "Another structure of this formula, one from the Materials Project in space group Pmm2, lies 6 meV per atom below the crystal."]}, "run_times": {"this_property": ["Drawing of randomly displaced supercells: 2 s on 4 vCPUs (AMD EPYC).", "r²SCAN+rVV10 single point, 156 runs: from 12 s (40 atoms, 4 k-points) to 43 s (40 atoms, 20 k-points) on 16 vCPUs (AMD EPYC), summing to 47 min.", "r²SCAN+rVV10 single point, 18 runs: from 20 s to 33 s (both of those: 24 atoms, 8 k-points) on 4 vCPUs (AMD EPYC), summing to 7.9 min.", "r²SCAN DFPT permittivity and Born charges with their ground state (8 atoms, 128 k-points, 432-point k-mesh for the density and further k-points of its own for the field's response): 1.9 min on 16 vCPUs (AMD EPYC).", "phono3py and FourPhonon, phonon Boltzmann transport with three-phonon scattering and randomly sampled four-phonon processes, after a fit of force constants to given forces (8 atoms, 1,521 three-phonon q-points): 2.3 min on 16 vCPUs (AMD EPYC).", "Together these used 14 vCPU-hours."]}}